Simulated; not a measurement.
{"formula": "Fe2IrPd", "space_group": "P4/mmm", "property": "electric field gradients and quadrupole couplings", "method": {"name": "r²SCAN", "program": "our DFT code", "known_error": "These runs use our DFT code's usual PAW data, as the ground state did."}, "notes": ["The gradients are for atoms at rest. Vzz is the tensor's principal value of largest size. A coupling is the size of eQVzz/h, for the isotope's tabulated quadrupole moment Q (Stone, IAEA, INDC(NDS)-0833, 2021).", "Spin–orbit coupling is left out, which can move the gradients at and beside Ir. In our tests it moved some heavy elements' by next to nothing, and Bi's in Bi₂Se₃ by over half.", "The gradients are those of the magnetic state, whose order, uneven filling of the orbitals or slight distortion can give a site a gradient or an asymmetry that the structure's symmetry forbids. Where it makes a site's atoms differ, the largest is given. An NQR line leaves out the hyperfine field of that order, which would split it.", "The remaining notes are on the crystal's structure and ground state.", "r²SCAN puts the magnetic metals Cr, Fe and Co too low in energy beside many of their compounds, so one that has been made can seem unstable, most of all where that element is among its competing phases.", "r²SCAN can give a metal moments that are too large, or that the real one lacks, and can choose the wrong order."], "caution": "Some of these results are doubtful; see the notes after them.", "values": {"sites": {"Fe": {"Vzz_1e21_V_per_m2": 0.33, "asymmetry": 0.0}, "Ir": {"Vzz_1e21_V_per_m2": 4.46, "asymmetry": 0.0, "Vzz_axis": "along c", "isotope": "191Ir", "quadrupole_coupling_size_MHz": 88.0, "highest_NQR_line_MHz": 44.0}, "Pd": {"Vzz_1e21_V_per_m2": 3.22, "asymmetry": 0.0, "isotope": "105Pd", "quadrupole_coupling_size_MHz": 51.3, "highest_NQR_line_MHz": 15.4}}}, "structure": {"cell": {"a": 2.793, "c": 6.956}, "sites": [["Fe", "2g", 0, 0, 0.2414], ["Ir", "1c", 0.5, 0.5, 0], ["Pd", "1d", 0.5, 0.5, 0.5]], "relaxed_in": "r²SCAN", "starting_structure": "a calculated one from the Alexandria database"}, "ground_state": {"method": "r²SCAN", "program": "our DFT code", "energy_above_hull_meV_per_atom": 13, "magnetic_order": "antiferromagnetic"}, "notes_on_the_results": {"notes": ["By Löwdin's projections in our DFT code, Ir's d orbitals hold 8.10 electrons, and dxy + dx²−y² − (dxz + dyz)/2 − dz² is −0.12, with z along the axis of Vzz. These counts move charge from anions to cations, so they compare only between sites with like neighbours, and to about 0.03 electron. A positive imbalance makes Vzz more positive, but uneven p orbitals, which aren't counted, often outweigh it.", "The gradient at Pd is what is left of large parts that cancel. In our repeats of gradients over 0.3 × 10²¹ V/m² that passed our other checks, our DFT code's and VASP's sizes differed by over a quarter at 3 of 36 sites of Pd.", "The gradient at Ir is less sure than the known error says.", "At Fe and Pd, a coarser mesh of k-points may change the gradient by up to a quarter, or by 0.04 × 10²¹ V/m² where it is small."]}, "run_times": {"this_property": ["Our DFT code, r²SCAN single point with electric field gradients (8 atoms, 3,600 k-points, spin-polarised): 44 s on 16 vCPUs (Intel Xeon).", "Our DFT code, r²SCAN single point with electric field gradients on a coarser k-mesh as a check (8 atoms, 1,690 k-points, spin-polarised): 66 s on 4 vCPUs (Intel Xeon).", "Our DFT code, r²SCAN single point (8 atoms, 810 k-points, spin-polarised): 45 s on 4 vCPUs (AMD EPYC).", "Together these used 19 vCPU-minutes."]}}